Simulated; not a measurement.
{"formula": "C10H14CdN4O4", "space_group": "P-1", "property": "Bader charges", "method": {"name": "r²SCAN+rVV10, with Bader's analysis of the density", "program": "our DFT code", "known_error": "In our tests on over 100 crystals, our DFT code's and VASP's mean charges of an element differed by 0.01 e in the median, and by about 0.3 e at most, in perchlorates, where our DFT code's match a calculation with all the electrons."}, "notes": ["Sites are numbered by element in the order of the structure's list, and are given only where an element's atoms differ by 0.05 e or more.", "A Bader charge is not an oxidation state: in a salt it's usually smaller, and in an alloy it also counts how the atoms share the space.", "Our own script averages the atoms' charges, and gives any maximum of the density on a bond between two like atoms of a non-metal or metalloid to those atoms.", "The remaining notes are on the crystal's structure and ground state.", "The gap in r²SCAN+rVV10 is typically 20 to 30% too narrow, by our tests."], "values": {"mean_charges_e": {"Cd": 1.39, "C": 0.51, "O": -1.28, "N": -0.84, "H": 0.14}, "charges_of_unlike_sites_e": {"C1": -0.02, "C2": 0.48, "C3": 0.42, "C4": -0.05, "C5": 1.71, "N1": -0.79, "N2": -0.88, "H1": 0.08, "H2": 0.1, "H3": 0.06, "H4": 0.14, "H5": 0.55, "H6": 0.03, "H7": 0.03}, "mean_basin_volumes_Å3": {"Cd": 14.7, "C": 9.7, "O": 15.8, "N": 12.2, "H": 5.9}}, "structure": {"cell": {"a": 5.13, "b": 7.584, "c": 8.948, "alpha": 67.68, "beta": 89.49, "gamma": 73.84}, "sites": [["Cd", "1a", 0, 0, 0], ["C", "2i", -0.0058, 0.6474, 0.6953], ["C", "2i", 0.0896, 0.7784, 0.7394], ["C", "2i", 0.2041, 0.3964, 0.2026], ["C", "2i", 0.4417, 0.7821, 0.3828], ["C", "2i", 0.4262, 0.1933, 0.7724], ["O", "2i", 0.1981, 0.1615, 0.7783], ["O", "2i", 0.4507, 0.7899, 0.1129], ["N", "2i", 0.041, 0.1883, 0.1397], ["N", "2i", 0.2195, 0.2948, 0.1069], ["H", "2i", 0.058, 0.5924, 0.6022], ["H", "2i", 0.2404, 0.8531, 0.6898], ["H", "2i", 0.2346, 0.7749, 0.3703], ["H", "2i", 0.328, 0.4944, 0.19], ["H", "2i", 0.3488, 0.2807, 0.0192], ["H", "2i", 0.4406, 0.9055, 0.4175], ["H", "2i", 0.4333, 0.354, 0.5199]], "relaxed_in": "r²SCAN+rVV10", "starting_structure": "a measured one from the Crystallography Open Database"}, "ground_state": {"method": "r²SCAN+rVV10", "program": "our DFT code", "energy_above_hull_meV_per_atom": 172, "magnetic_order": "none"}, "notes_on_the_results": {"notes": ["The remaining notes are on the crystal's structure and ground state.", "Its volume ends 8% smaller than in the measured structure from which it began. The calculation leaves out thermal and zero-point expansion."]}, "run_times": {"this_property": ["Our DFT code, r²SCAN+rVV10 single point with Bader charges (33 atoms, 140 k-points): 18 s on 16 vCPUs (AMD EPYC)."]}}